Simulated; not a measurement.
{"formula": "Tl7Sb2", "space_group": "Im-3m", "property": "orbital make-up of the electronic states", "method": {"name": "r²SCAN+rVV10, with Löwdin's projections of the states", "program": "our DFT code", "known_error": "In our tests on 61 crystals, our DFT code and VASP agreed within 0.05 eV on a centre and 1 point on a share nine times in ten, but another choice of orbitals often changes a share by 10 to 60% of itself, and typically moves a centre by 0.1 eV, or by 0.3 for an early metal's d and 0.7 for a metal's p."}, "notes": ["Our DFT code projects the states on free atoms' orbitals, made orthogonal by Löwdin's method, and our own script averages over energy, so counts and shares are approximate.", "A shell's centre is the mean energy of the middle 80% of its filled states, over all its element's atoms, and its marks are the means around their 10% and 90% points. Its count includes its share of the bonds, so a formally empty shell has one too.", "Energies are from the Fermi level, and states are counted down to −17 eV. A shell may have gaps between its marks, so its centre is a mean and needn't be a level. Weight in a distant band can pull a mark far out, and the centre too.", "Densities of states are of both spins, and are converged to about 5%, except beside narrow peaks and in dips. Those at the Fermi level are averaged over about 0.1 eV, so beside a steep edge they take in its tail.", "The rest of the states lies in shells that aren't named, such as most elements' outer s, or in no orbital, as between the atoms.", "These states are calculated without spin–orbit coupling, which would split Sb 5p and Tl 6p."], "structure": {"cell": {"a": 11.706}, "sites": [["Tl", "2a", 0, 0, 0], ["Tl", "16f", 0.1702, 0.1702, 0.1702], ["Tl", "24h", 0, 0.35, 0.35], ["Sb", "12e", 0.3042, 0, 0]], "relaxed_in": "r²SCAN+rVV10", "starting_structure": "a calculated one from the Materials Project"}, "values": {"filled_shells": {"Tl 6s": {"electrons_per_atom": 1.6, "centre_eV": -5.69, "lower_mark_eV": -8.6, "upper_mark_eV": -2.0}, "Tl 6p": {"electrons_per_atom": 1.4, "centre_eV": -3.91, "lower_mark_eV": null, "upper_mark_eV": -0.7}, "Sb 5s": {"electrons_per_atom": 1.6, "centre_eV": -8.68, "lower_mark_eV": -11.0, "upper_mark_eV": -4.7}, "Sb 5p": {"electrons_per_atom": 3.3, "centre_eV": -2.29, "lower_mark_eV": -6.8, "upper_mark_eV": -0.7}}, "states_at_the_fermi_level_per_eV_per_atom": 0.39, "mean_states_per_eV_per_atom_in_ranges_from_the_fermi_level": {"−1.5 to 0 eV": 0.45, "−0.3 to 0 eV": 0.38, "0 to 0.3 eV": 0.39, "0 to 1.5 eV": 0.45}, "shares_at_the_fermi_level_percent": {"Tl 6p": 51, "Sb 5p": 26, "Tl 6s": 16, "Sb 5s": 4, "the rest": 2}, "states_at_the_fermi_level_per_eV_per_atom_of_its_element": {"Tl 6s": 0.082, "Tl 6p": 0.25, "Sb 5s": 0.066, "Sb 5p": 0.46}}, "ground_state": {"method": "r²SCAN+rVV10", "program": "our DFT code", "energy_above_hull_meV_per_atom": 7, "magnetic_order": "none"}, "notes_on_the_results": {"notes": ["Part of Tl 6p lies far down, among the s bands, which pull its lower mark down to −9.6 eV, so that isn't given as a value.", "Within 1.5 eV of the Fermi level the density of states, per eV and atom and averaged over about 0.1 eV, is highest (0.65) at −1.30 eV. It stays above half of that from −2.68 to −0.68 eV, which reaches beyond those 1.5 eV. Within 1.5 eV of the Fermi level it is lowest (0.24) at −0.50 eV."]}, "run_times": {"this_property": ["Our DFT code, r²SCAN+rVV10 single point with density of states (27 atoms, 5×5×5 k-mesh, 8×8×8 k-mesh for the density of states): 68 s on 16 vCPUs (AMD EPYC)."]}}